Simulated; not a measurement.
{"formula": "Y2Ru2Ga", "space_group": "Immm", "property": "Bader charges", "method": {"name": "r²SCAN, with Bader's analysis of the density", "program": "our DFT code", "known_error": "In our tests on over 100 crystals, our DFT code's and VASP's mean charges of an element differed by 0.01 e in the median, and by about 0.3 e at most, in perchlorates, where our DFT code's match a calculation with all the electrons."}, "notes": ["A Bader charge is not an oxidation state: in a salt it's usually smaller, and in an alloy it also counts how the atoms share the space.", "Our own script averages the atoms' charges, and gives any maximum of the density on a bond between two like atoms of a non-metal or metalloid to those atoms.", "Electrons between the atoms, as in an electride, count as an atom's unless the density has a maximum there."], "values": {"mean_charges_e": {"Y": 1.58, "Ru": -1.46, "Ga": -0.26}, "mean_basin_volumes_Å3": {"Y": 15.7, "Ru": 24.9, "Ga": 18.8}}, "structure": {"cell": {"a": 4.156, "b": 5.687, "c": 8.454}, "sites": [["Y", "4i", 0, 0, 0.2926], ["Ru", "4g", 0, 0.2783, 0], ["Ga", "2b", 0, 0.5, 0.5]], "relaxed_in": "r²SCAN", "starting_structure": "a calculated one from the Open Quantum Materials Database"}, "ground_state": {"method": "r²SCAN", "program": "our DFT code", "energy_above_hull_meV_per_atom": 8, "magnetic_order": "none"}, "run_times": {"this_property": ["Our DFT code, r²SCAN single point with Bader charges (5 atoms, 864 k-points): 26 s on 4 vCPUs (AMD EPYC)."]}}